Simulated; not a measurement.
{"material": "amorphous Al₅₉Si₄₁ oxide", "nominal_atomic_percent": {"Al": 21.81, "O": 63.03, "Si": 15.16}, "how_its_cells_were_made": "The learned potential PET-MAD-S 1.6 cooled 6 melts of about 100 atoms (starting temperature 3800 to 4400 K) at 83 to 97 K/ps, with its pressure corrected to DFT's, to 45% of their starting temperature, and then to 300 K in a few ps. VASP, in r²SCAN+rVV10 without spin, then relaxed each glass's atoms and volume at 0 K. Springs kept the hot anions from pairing. So fast a quench leaves more disorder than a real glass has, and the composition may really crystallise or unmix.", "cell": "Number 2 of 6. One cell's values scatter about the glass's.", "atoms_in_the_cell": {"Al": 22, "O": 63, "Si": 15}, "structure": {"method": "A learned potential's quench, last relaxed in r²SCAN+rVV10 by our DFT code.", "cubic_cell_side_angstrom": 10.819, "positions_angstrom": {"Al": [[4.72, 3.96, 7.57], [6.81, 7.99, 6.25], [6.62, 8.21, 1.43], [7.42, 0.29, 5.55], [3.97, 7.69, 4.91], [9.57, 3.81, 10.79], [2.04, 2.34, 3.88], [9.28, 2.08, 7.33], [3.0, 0.76, 1.18], [5.11, 10.23, 6.67], [2.62, 5.92, 1.0], [7.6, 5.55, 0.65], [10.16, 2.64, 4.92], [10.37, 4.8, 7.67], [7.19, 2.25, 10.8], [5.66, 2.11, 2.2], [1.39, 8.39, 10.0], [4.3, 10.8, 3.91], [0.07, 6.51, 0.7], [6.52, 6.36, 3.51], [8.53, 1.2, 2.64], [10.78, 8.15, 4.53]], "O": [[6.24, 2.74, 3.72], [4.25, 3.93, 9.24], [1.07, 5.7, 1.95], [5.17, 8.51, 5.98], [7.83, 10.77, 3.69], [9.45, 8.6, 3.5], [1.87, 10.02, 9.57], [10.77, 6.41, 4.14], [0.99, 9.57, 4.31], [7.8, 9.27, 5.53], [10.76, 8.03, 6.26], [6.26, 1.33, 9.65], [0.65, 3.72, 3.97], [1.63, 6.71, 10.56], [0.67, 1.45, 4.86], [3.79, 10.11, 7.72], [2.71, 9.85, 1.35], [4.41, 0.89, 2.41], [0.89, 5.8, 7.27], [9.39, 5.71, 0.72], [2.85, 0.65, 4.63], [8.86, 2.71, 3.63], [3.97, 9.02, 3.59], [10.12, 0.82, 2.24], [7.72, 3.97, 5.56], [10.74, 8.32, 0.34], [8.08, 8.67, 0.68], [1.45, 10.53, 6.78], [3.73, 4.55, 6.23], [7.55, 4.99, 3.19], [2.42, 5.63, 4.09], [3.33, 1.85, 10.73], [10.22, 4.28, 9.28], [10.16, 3.44, 6.52], [0.57, 1.05, 10.81], [3.4, 7.25, 1.76], [7.2, 6.19, 9.9], [1.74, 8.19, 8.16], [5.45, 3.04, 0.74], [3.27, 4.39, 0.79], [6.87, 8.22, 3.3], [10.4, 1.22, 8.29], [7.09, 7.85, 7.9], [8.87, 1.29, 5.78], [7.81, 3.86, 0.34], [5.22, 2.29, 7.28], [10.66, 3.28, 1.24], [2.54, 7.55, 5.84], [9.48, 10.22, 9.88], [6.66, 0.16, 7.26], [5.2, 9.11, 1.22], [6.08, 5.06, 7.36], [6.44, 6.48, 1.64], [9.29, 7.66, 9.26], [1.78, 1.67, 2.21], [4.8, 6.1, 4.26], [7.18, 6.5, 5.38], [7.19, 1.41, 1.58], [9.0, 1.93, 10.43], [3.49, 3.34, 3.91], [5.57, 0.14, 5.08], [7.76, 2.53, 7.97], [8.62, 5.71, 7.51]], "Si": [[3.67, 4.77, 4.67], [8.07, 9.16, 3.91], [10.1, 0.9, 9.82], [2.25, 9.85, 8.01], [6.43, 1.63, 8.1], [9.29, 8.77, 10.48], [1.41, 10.82, 5.19], [4.04, 3.3, 10.69], [7.35, 5.23, 6.48], [0.31, 1.77, 1.42], [0.93, 5.32, 3.56], [8.0, 6.83, 8.71], [3.78, 8.78, 1.89], [1.25, 7.29, 6.81], [7.53, 3.63, 3.99]]}}, "density": {"method": "The volume that VASP's r²SCAN+rVV10 gave after the learned potential's quench.", "known_error": "It was 4% from the measured density (root mean square) in 45 oxide glasses and dense films.", "g_per_cm3": 2.65}, "thermal_conductivity": {"method": "Calculated by the harmonic theory of Allen and Feldman, in r²SCAN+rVV10 without spin, by our plane-wave PAW DFT code. That relaxed the cell's atoms again at its volume, to 0.003 eV/Å, and found its force constants by perturbation theory, at 500 eV and Γ. They were interpolated to 4×4×4 wavevectors, with the long-ranged forces of the Born charges. A mode's diffusivity sums its couplings to the others by the heat flux, and we gave that sum's delta function a Gaussian's standard deviation of 1.5 meV, which is four spacings of the lower half of the modes. The modes have Bose–Einstein statistics, and the structure is frozen at every temperature. Anharmonicity, the long free paths of sound waves, any electrons' heat and a film's interfaces are left out.", "known_error": "It usually reads low, and it failed its check on films. For about 55 bulk oxide glasses at room temperature, it gave a median 0.8 of the measured value, and 0.65 to 1.1 for eight in ten. About a quarter of those were measured as diffusivities, which we multiplied by our own heat capacities. For 19 oxide and nitride films the median was 0.8 too, but that range was 0.5 to 1.6, and it predicted the changes between one laboratory's films no better than assuming none. In–Zn and In–Ga–Zn oxides read 0.45 to 0.75, and no oxide of Hf or Zr could be checked. Other temperatures are nearly unchecked, and the cold values can be much lower still, as Si₃N₄'s was at 100 K.", "at_300_k_w_per_m_k": 1.06, "along_x_y_and_z_at_300_k_w_per_m_k": [0.964, 1.12, 1.08], "by_temperature_w_per_m_k": {"100 K": 0.468, "150 K": 0.688, "200 K": 0.849, "250 K": 0.968, "300 K": 1.06, "400 K": 1.17, "500 K": 1.24, "600 K": 1.29}}, "dielectric_response": {"method": "Perturbation theory in r²SCAN+rVV10 by our DFT code, on a shifted 2×2×2 mesh, with the ions' part from the harmonic modes at Γ. One soft mode can dominate that part in a cell.", "known_error": "These weren't themselves checked against measurements. In 356 oxide cells both constants were a median 2% above those of a method in VASP, whose static constant erred by about 25% against measured oxides. That one was 1.6 to 1.8 times too high for five of nine films with much La or Zr, and only 0.4 to 0.6 of the four highest measured constants, those of Nb₂O₅, SrTa₂O₆, LaLuO₃ and a bismuth borate.", "electronic_dielectric_constant": 2.47, "static_dielectric_constant": 5.84, "mean_born_charges_e": {"Al": 2.73, "O": -1.69, "Si": 3.1}}, "run_times": ["r²SCAN+rVV10 relaxation, perturbation theory with a field and Allen–Feldman sums in our DFT code (100 atoms): 366 s on 16 vCPUs (AMD EPYC)."]}